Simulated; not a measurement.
{"formula": "HfTi2Ni4Sb4", "space_group": "I-42m", "property": "Pockels effect", "method": {"name": "r²SCAN perturbation theory for χ⁽²⁾, the Raman tensors, the Born charges and the vibrations at Γ, in a clamped cell at 0 K and at low optical frequency", "program": "The DFT code, with our own scripts for combining those by Veithen, Gonze and Ghosez's formula", "known_error": "In our tests on three crystals whose gaps in r²SCAN are under 1.5 eV, CdSe's r was 0.9 times the measured one, GaAs's 1.4 times, and CuCl's had the wrong sign."}, "notes": ["r is in Voigt's notation, with x, y and z along a, b and c. Symmetry gives the entries that aren't listed, and all change sign in the inverted crystal.", "Each largest value is over all polarisations of the light and directions of the field. The field's sense, which isn't given, is the one that makes r positive, and its parts' signs follow that.", "A field E changes the refractive index n by −n³rE/2.", "The values leave out spin–orbit coupling."], "caution": "The crystal's structure or ground state is in some doubt; see the notes after the results.", "structure": {"cell": {"a": 5.94, "c": 11.722}, "sites": [["Hf", "2a", 0, 0, 0], ["Ti", "4d", 0, 0.5, 0.25], ["Ni", "8i", 0.2403, 0.2403, 0.1323], ["Sb", "4c", 0, 0.5, 0], ["Sb", "4e", 0, 0, 0.263]], "relaxed_in": "r²SCAN", "starting_structure": "a calculated one from the Open Quantum Materials Database"}, "values": {"largest_r_pm_per_V": 0.23, "largest_n3r_pm_per_V": 19.1, "largest_n3r_over_the_permittivity_along_the_field_pm_per_V": 0.78, "of_the_largest_r": {"light_polarised": "at θ = 48° from z and φ = 45° from x", "field": "at θ = 70° from z and φ = 45° from x", "electrons_part_pm_per_V": 0.73, "ions_part_pm_per_V": -0.5, "clamped_permittivity_along_the_field": 24.3, "vibrations_that_give_most": [{"frequency_cm-1": 259, "part_pm_per_V": -0.19, "kinetic_energy": "66% on Ni, 20% on Ti and 10% on Sb"}, {"frequency_cm-1": 250, "part_pm_per_V": -0.16, "kinetic_energy": "64% on Ti, 18% on Sb and 17% on Ni"}, {"frequency_cm-1": 170, "part_pm_per_V": -0.09, "kinetic_energy": "52% on Ni, 21% on Sb and 19% on Hf"}]}, "r_pm_per_V": {"r41": 0.21, "r63": 0.14}, "electrons_parts_pm_per_V": {"r41": 0.65, "r63": 0.64}, "ions_parts_pm_per_V": {"r41": -0.43, "r63": -0.5}, "refractive_indices_for_light_polarised": {"across c": 4.4, "along c": 4.367}}, "ground_state": {"method": "r²SCAN", "program": "dft", "energy_above_hull_meV_per_atom": 6, "magnetic_order": "none"}, "notes_on_the_results": {"notes": ["The electrons' response keeps r²SCAN's own gap, which is about 0.8 eV on its k-mesh, though a mesh can miss the band edges. The cell is clamped, as above its acoustic resonances, so the part that a piezoelectric strain adds is left out.", "The product n³r is largest for about the same light and field as r.", "The ratio of n³r to the clamped permittivity along the field is largest for about the same light and field as r.", "The remaining notes are on the crystal's structure and ground state.", "Without spin–orbit coupling, a narrow gap in r²SCAN of a compound of Sb, Te, Hg or Tl can be too wide as well as too narrow."]}, "run_times": {"this_property": ["r²SCAN DFPT Raman tensors and χ⁽²⁾ with their ground state (11 atoms, 4×4×4 k-mesh, further k-points of its own for the field's response): 11 min on 16 vCPUs (Intel Xeon).", "r²SCAN DFPT Γ-point phonons, permittivity and Born charges with their ground state (11 atoms, 147 k-points, further k-points of its own for the field's response): 73 s on 16 vCPUs (Intel Xeon).", "Together these used 3.2 vCPU-hours."]}}